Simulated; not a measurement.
{"formula": "BaLaAuTeSe2", "space_group": "Cmcm", "property": "point defect", "of": {"defect": "F on Te's site"}, "method": {"name": "HSE06 supercell at one k-point, with the atoms held where r²SCAN+rVV10 left them after a search in PBEsol, and corrected for its size", "program": "VASP 6.6.1, with our DFT code for the band gap and the permittivities, and pydefect 0.10.1 for the correction"}, "notes": ["Charges from +1 to −1 were calculated, in a supercell of 48 atoms whose images lie 9.8 Å apart. There, at one mean-value k-point, away from Γ, VASP relaxed 13 defect structures with PBEsol, and then, with r²SCAN+rVV10, the best at each charge that the defect held. A relaxation stops, often at its first step in the second functional, once it is predicted to gain under 4 meV more in the first or 8 meV in the second, and that gain is counted. One that runs out of steps may have up to 50 meV left. The size correction (after Kumagai and Oba) uses a static permittivity of 12.3 to 19.6 by axis.", "Only the nearest neighbours are listed, so longer bonds may be left out.", "The remaining notes are on the crystal's structure and ground state.", "The gap in r²SCAN+rVV10 is typically 20 to 30% too narrow, by our tests."], "caution": "Some of these results are doubtful; see the notes after them.", "structure": {"cell": {"a": 4.371, "b": 14.642, "c": 11.563}, "sites": [["Ba", "4c", 0, 0.2272, 0.25], ["La", "4a", 0, 0, 0], ["Au", "4c", 0, 0.5272, 0.25], ["Te", "4c", 0, 0.9084, 0.25], ["Se", "8f", 0, 0.3656, 0.5664]], "relaxed_in": "r²SCAN+rVV10", "starting_structure": "a calculated one from the Open Quantum Materials Database"}, "values": {"host_band_gap_eV": 1.76, "stable_charges": [1, -1], "transition_levels": [{"charges": "+1/-1", "above_valence_band_eV": 0.97, "below_conduction_band_eV": 0.8}]}, "ground_state": {"method": "r²SCAN+rVV10", "program": "our DFT code", "energy_above_hull_meV_per_atom": 62, "magnetic_order": "none"}, "notes_on_the_results": {"notes": ["VASP then ran HSE06 on four of the defect's structures and on the perfect cell, with the atoms held. Those are the states that were stable in r²SCAN or might become so, and the hybrid hasn't tested any other charge. The valence-band top is the perfect cell's highest level, moved by r²SCAN's step from its k-point to the true top, and the gap of 1.8 eV is HSE06's by our DFT code. These values leave out spin–orbit coupling, which narrows the ground state's gap by 0.08 eV.", "As the Fermi level rises through the gap, the defect's charge goes from +1 to −1. (+1/−1) lies 0.97 eV above the valence-band top and 0.80 eV below the conduction-band bottom. It takes more than one electron at once (negative U), and there the charge 0 lies 0.21 eV higher.", "Counting from the valence-band top, the study from r²SCAN+rVV10's energies, in the same gap, has (+1/−1) at 0.77 eV.", "At a charge of +1, it has 1 La at 2.39 Å and 2 Ba at 2.71 to 2.82 Å, where Te had 2 Au at 2.79 Å, 2 La at 3.19 Å and 2 Ba at 3.44 Å (of which 1 La is now 4.26 Å away and 2 Au are now 3.67 to 3.74 Å away), and lies 1.0 Å off the site. At a charge of −1, it has 1 La at 2.40 Å and 2 Ba at 2.65 Å, where Te had 2 Au at 2.79 Å, 2 La at 3.19 Å and 2 Ba at 3.44 Å (of which 1 La is now 4.89 Å away and 2 Au are now 3.39 Å away), and lies 1.6 Å off the site, and 2 Au atoms have moved 0.8 to 0.9 Å towards the defect's site.", "Much of the conduction-band bottom lies on La, whose 4f levels r²SCAN+rVV10 misplaces, so the defect's levels are less sure than usual."], "on_the_method": {"known_error": "Twenty donors' levels were 0.13 eV from measured ones on average, but the eight deeper than 0.1 eV were 0.3 off and the worst 1.2."}}, "run_times": {"this_property": ["Our DFT code, r²SCAN single point, 2 runs (12 atoms): 12 s (24 k-points) and 22 s (120 k-points) on 4 vCPUs (AMD EPYC).", "Our DFT code, r²SCAN single point with band energies (12 atoms, 24 k-points, bands at 57 k-points): 11 s on 16 vCPUs (AMD EPYC).", "Our DFT code, r²SCAN single point with band energies (12 atoms, 24 k-points, bands at 12 k-points): 21 s on 4 vCPUs (AMD EPYC).", "Our DFT code, HSE06 single point with band energies (12 atoms, 48 k-points, bands at 1 k-point): 3.9 min on 16 vCPUs (AMD EPYC).", "Our DFT code, r²SCAN single point with band energies (12 atoms, 81 k-points, bands at 4 k-points): 19 s on 4 vCPUs (AMD EPYC).", "Our DFT code, r²SCAN DFPT Γ-point phonons, permittivity and Born charges with their ground state (12 atoms, 80 k-points, further k-points of its own for the field's response): 1.8 min on 16 vCPUs (AMD EPYC).", "pydefect, finite-size charge corrections, 16 runs: 2 to 4 s each on 4 vCPUs, summing to 41 s.", "Its runs, timed or not, include those on the perfect crystal, and the semilocal search for the defect's structures."]}}